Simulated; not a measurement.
{"formula": "Ni(N2H5)2(SO4)2", "space_group": "P-1", "property": "band gap", "method": {"name": "HSE06, without phonons or spin–orbit coupling", "program": "dft", "known_error": "In our tests on 44 magnetic insulators of 3d metals, HSE06 missed the measured gap, mostly an edge of absorption, by 0.7 eV on average, and was usually too wide."}, "notes": ["Whether the gap is direct is judged in the zone of the magnetic cell, which is twice as large as the crystal's primitive cell and folds its bands.", "Excitations within a partly filled d shell can absorb light far below this gap.", "The remaining notes are on the crystal's structure and ground state.", "r²SCAN+U+rVV10 can choose the wrong magnetic order, or give one to a crystal that really has none."], "structure": {"cell": {"a": 5.234, "b": 5.774, "c": 7.217, "alpha": 89.65, "beta": 105.53, "gamma": 99.59}, "sites": [["Ni", "1a", 0, 0, 0], ["N", "2i", 0.0721, 0.8394, 0.2624], ["N", "2i", 0.2286, 0.6535, 0.2815], ["H", "2i", 0.1093, 0.2366, 0.7182], ["H", "2i", 0.1668, 0.951, 0.3788], ["H", "2i", 0.1166, 0.5112, 0.1932], ["H", "2i", 0.2766, 0.6019, 0.4238], ["H", "2i", 0.402, 0.7144, 0.2437], ["S", "2i", 0.3667, 0.7608, 0.7884], ["O", "2i", 0.1487, 0.7374, 0.8903], ["O", "2i", 0.3143, 0.5457, 0.6632], ["O", "2i", 0.359, 0.97, 0.6713], ["O", "2i", 0.3709, 0.226, 0.0658]], "relaxed_in": "r²SCAN+U+rVV10 (U = 2.4 eV on Ni)", "starting_structure": "a measured one from the Crystallography Open Database"}, "values": {"band_gap_eV": 5.53, "gap_type": "indirect", "least_direct_gap_eV": 5.58, "sizes_of_the_largest_moments_within_atomic_spheres_μB": {"Ni": 1.73}}, "ground_state": {"method": "r²SCAN+U+rVV10", "program": "dft", "energy_above_hull_meV_per_atom": 85, "band_gap_eV": 4.22, "magnetic_order": "antiferromagnetic"}, "notes_on_the_results": {"notes": ["The remaining notes are on the crystal's structure and ground state.", "One compound that might be among its lowest competing phases, Ni₉S₈ (from the Materials Project, space group C222, with 34 atoms in its primitive cell), went uncalculated, so the energy above the hull may be too low."]}, "run_times": {"this_property": ["HSE06 single point with band energies (50 atoms, 18 k-points, bands at 6 k-points, spin-polarised): 73 s on 16 vCPUs (AMD EPYC)."]}}